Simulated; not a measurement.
{"formula": "Ba2Au4ZnIn3", "space_group": "P-4m2", "property": "relaxed structure and formation energy", "method": {"name": "r²SCAN", "program": "dft", "known_error": "On alloys and other crystals with few anions or none in our tests, it missed measured formation enthalpies by 0.05 eV per atom and volumes by 1.5% on average. Its competing phases and elements may have used any of our builds. Put on one zero, their energies agreed within 0.13 meV per atom in nine of ten, but about one magnetic run in fifty ended in another state."}, "notes": ["A learned potential took the relaxation's first steps, and DFT finished it. No distortion of lower symmetry was looked for, except any that an order of spins or orbitals brings, so the crystal may be unstable against one.", "The values with spin–orbit coupling rest on a further run, with no atom moved. All the others leave it out.", "The hull is built from a list of measured and predicted phases of these elements, in the same method. Most of those were relaxed by a learned potential and then loosely by DFT, which in a few left the potential's cell as it was.", "In our tests the cohesive energies of 22 transition metals missed by 0.4 eV per atom on average, and a compound carries its elements' errors in proportion.", "The states at the Fermi level are averaged over about 0.1 eV.", "A label such as Au1 counts that element's sites, in the structure's order.", "The formation energy is relative to bcc Ba, fcc Au, hcp Zn and tetragonal In.", "Our list of phases has no other structure of this formula, so none was compared."], "structure": {"cell": {"a": 4.918, "c": 10.6}, "sites": [["Ba", "2g", 0, 0.5, 0.25], ["Au", "1a", 0, 0, 0], ["Au", "1b", 0.5, 0.5, 0], ["Au", "2g", 0, 0.5, 0.6155], ["Zn", "1c", 0.5, 0.5, 0.5], ["In", "1d", 0, 0, 0.5], ["In", "2g", 0, 0.5, 0.8762]], "relaxed_in": "r²SCAN", "before_relaxation": {"source": "a calculated one from the Alexandria database", "space_group": "P-4m2", "cell": {"a": 4.985, "c": 10.674}, "sites": [["Ba", "2g", 0, 0.5, 0.2489], ["Au", "1a", 0, 0, 0], ["Au", "1b", 0.5, 0.5, 0], ["Au", "2g", 0, 0.5, 0.616], ["Zn", "1c", 0.5, 0.5, 0.5], ["In", "1d", 0, 0, 0.5], ["In", "2g", 0, 0.5, 0.8766]]}}, "values": {"formation_energy_eV_per_atom": -0.602, "energy_above_hull_meV_per_atom": 32, "cohesive_energy_eV_per_atom": 3.25, "band_gap_eV": 0.0, "states_at_fermi_level_per_eV_per_atom": 0.62, "unenhanced_sommerfeld_coefficient_mJ_per_K2_per_mol_of_atoms": 1.46, "density_g_per_cm3": 9.54, "volume_Å3_per_atom": 25.64, "magnetic_order": "none", "formation_energy_with_spin_orbit_eV_per_atom": -0.61, "band_gap_with_spin_orbit_eV": 0.0, "states_at_fermi_level_with_spin_orbit_per_eV_per_atom": 0.6, "dimensions_of_bonding": 3, "is_polar": false, "nearest_neighbours_Å": {"Au–In": 2.75, "Au–Zn": 2.75, "Ba–Zn": 3.61}, "neighbours": {"Ba": "2 Zn at 3.61 Å, 7 In (2 at 3.61, 4 at 3.73 and 1 at 3.96 Å) and 9 Au (4 at 3.62, 4 at 3.76 and 1 at 3.87 Å)", "Au1 and Au2": "4 In at 2.79 Å, 4 Au at 3.48 Å and 4 Ba at 3.62 Å", "Au3": "2 Zn at 2.75 Å, 3 In (2 at 2.75 and 1 at 2.76 Å) and 5 Ba (4 at 3.76 and 1 at 3.87 Å)", "Zn": "4 Au at 2.75 Å, 4 In at 3.48 Å and 4 Ba at 3.61 Å", "In1": "4 Au at 2.75 Å, 4 Zn at 3.48 Å and 4 Ba at 3.61 Å", "In2": "5 Au (1 at 2.76 and 4 at 2.79 Å) and 5 Ba (4 at 3.73 and 1 at 3.96 Å)"}, "lowest_mixture_of_other_formulas": [{"formula": "BaAu2In2", "space_group": "Pnma", "share_of_atoms": 0.375, "formation_energy_eV_per_atom": -0.658, "structure_is_from": "the Materials Project"}, {"formula": "BaAu3Zn2", "space_group": "Cmcm", "share_of_atoms": 0.3, "formation_energy_eV_per_atom": -0.575, "structure_is_from": "OQMD"}, {"formula": "BaAuIn3", "space_group": "I4mm", "share_of_atoms": 0.25, "formation_energy_eV_per_atom": -0.616, "structure_is_by_analogy": true}, {"formula": "BaAu2", "space_group": "P6/mmm", "share_of_atoms": 0.075, "formation_energy_eV_per_atom": -0.816, "structure_is_from": "the Materials Project"}], "energy_above_that_mixture_meV_per_atom": 32}, "notes_on_the_results": {"notes": ["No lower state came from starting with parallel spins."]}, "run_times": {"relaxation_and_ground_state": ["The learned potential PET-MAD, first guess at the structure, which DFT may not use (10 atoms): 13 s on 4 vCPUs (Intel Xeon).", "r²SCAN single point, 5 runs (10 atoms): from 16 s (128 k-points, light settings) to 33 s (75 k-points, spin-polarised) on 4 vCPUs (AMD EPYC), summing to 2.2 min.", "r²SCAN relaxation (10 atoms, 144 k-points, 5 steps): 37 s on 4 vCPUs (AMD EPYC).", "r²SCAN single point with band energies (10 atoms, 192 k-points, bands at 101 k-points): 20 s on 16 vCPUs (AMD EPYC).", "r²SCAN single point with density of states (10 atoms, 72 k-points, 576-point k-mesh for the density of states): 37 s on 4 vCPUs (AMD EPYC).", "r²SCAN+SOC single point with density of states (10 atoms, 72 k-points, 576-point k-mesh for the density of states): 35 s on 16 vCPUs (AMD EPYC).", "Together these used 29 vCPU-minutes."]}}